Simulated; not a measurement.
{"formula": "CaAu2Sn", "space_group": "P6_3/mmc", "property": "Mössbauer parameters", "of": {"nucleus": "119Sn"}, "method": {"name": "r²SCAN", "program": "dft", "known_error": "In our tests its isomer shifts missed 27 measured ones by 0.12 mm/s on average, and its splittings were typically a quarter off, and too large for tin(II)."}, "notes": ["The parameters are for atoms at rest. Velocities are for the γ ray of 23.87 keV. The splitting has the sign of eQVzz, for the excited level's tabulated quadrupole moment Q of −132 mb (Stone, IAEA, INDC(NDS)-0833, 2021).", "The isomer shift is against CaSnO₃ or SnO₂, from the density at the nucleus by a straight line that is fitted to the measured shifts of 27 sites. How well it ranks similar crystals hasn't been tested.", "Spin–orbit coupling is left out, which can move the gradients at and beside Au and Sn. In our tests it moved some heavy elements' by next to nothing, and Bi's in Bi₂Se₃ by over half."], "caution": "The crystal's structure or ground state is in some doubt; see the notes after the results.", "structure": {"cell": {"a": 4.731, "c": 9.275}, "sites": [["Ca", "2c", "1/3", "2/3", 0.25], ["Au", "4f", "1/3", "2/3", 0.594], ["Sn", "2a", 0, 0, 0]], "relaxed_in": "r²SCAN", "starting_structure": "a calculated one from the Alexandria database"}, "values": {"sites": {"Sn": {"isomer_shift_mm_per_s": 2.03, "quadrupole_splitting_mm_per_s": -0.68, "Vzz_1e21_V_per_m2": 8.22, "asymmetry": 0, "Vzz_axis": "along c"}}}, "ground_state": {"method": "r²SCAN", "program": "dft", "energy_above_hull_meV_per_atom": 20, "magnetic_order": "none"}, "notes_on_the_results": {"notes": ["By Löwdin's projections, Sn's valence shell holds 1.58 s and 3.09 p electrons, of which the p orbital along the axis of Vzz holds 0.97 electrons, and the two across it 1.06 each on average. These counts move charge from anions to cations, so they compare only between sites with like neighbours, and to about 0.03 electron. In our tests an imbalance of under 0.2 electron followed the gradient poorly. In a few test crystals an s electron was worth about +3.6 mm/s of shift, and a p electron −0.4.", "The remaining notes are on the crystal's structure and ground state.", "Learned potentials relaxed some other structures of this formula and put them higher, and DFT didn't calculate them, so one may still be lower."]}, "run_times": {"this_property": ["r²SCAN single point with electric field gradients (8 atoms, 2,601 k-points): 10 s on 16 vCPUs (AMD EPYC).", "r²SCAN single point with electric field gradients (8 atoms, 1,372 k-points): 17 s on 4 vCPUs (AMD EPYC).", "r²SCAN single point (8 atoms, 726 k-points): 22 s on 4 vCPUs (AMD EPYC).", "Together these used 5.3 vCPU-minutes."]}}